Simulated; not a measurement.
{"formula": "Sm3CuSiS7", "space_group": "P6_3", "property": "dielectric response", "method": {"name": "r²SCAN perturbation theory, at 0 K", "program": "our DFT code", "known_error": "In our tests against measurements, in r²SCAN, electronic permittivities over 5, in transition metals' compounds, were typically 16% too high (12 crystals), and static ones under 20 in those compounds were 13% off (10, mostly measured at room temperature), but no tested crystal had 4f in the core without being an oxide."}, "notes": ["Our six compounds of Cu had electronic permittivities 15 to 38% too high.", "The indices and the reflectance, at normal incidence, hold well below the gap and above the vibrations, and the polarisability is by Clausius and Mossotti's relation. A single permittivity is a mean over directions, and the single index and the reflectance follow from the mean electronic permittivity. The principal indices are listed lowest first, and the birefringence is their spread.", "Tensors have x along a and y in the plane of a and b, and a Born tensor is that of the atom at its site's listed position, with a row for each direction of the field. An element's sites are numbered in the structure's order.", "The listed frequencies are harmonic, at Γ and transverse, with each degenerate set given once. Stability away from Γ wasn't calculated.", "The static permittivity is for a cell that keeps its shape, so it leaves out any part from a piezoelectric strain.", "The remaining notes are on the crystal's structure and ground state.", "Sm is calculated as trivalent, with its 4f electrons held in the core, so their moment and levels are left out. Its PAW file is pslibrary's, regenerated with an added f projector that was set by agreement with VASP.", "Sm's empty 4f level may really lie below the conduction band, and narrow the gap.", "r²SCAN puts Cu's and Ag's filled d levels too high, so such a compound's gap is typically 0.6 to 1.1 eV too narrow, and can close."], "structure": {"cell": {"a": 10.063, "c": 5.738}, "sites": [["Sm", "6c", 0.1257, 0.357, 0], ["Cu", "2a", 0, 0, 0.47], ["Si", "2b", "1/3", "2/3", 0.5881], ["S", "2b", "1/3", "2/3", 0.2222], ["S", "6c", 0.0892, 0.253, 0.4813], ["S", "6c", 0.1106, 0.5866, 0.7327]], "relaxed_in": "r²SCAN", "starting_structure": "a calculated one from the Materials Project"}, "values": {"static_permittivity": 14.7, "electronic_permittivity": 6.85, "ionic_permittivity": 7.85, "refractive_index": 2.62, "principal_refractive_indices": [2.571, 2.641, 2.641], "birefringence": 0.069, "reflectance_below_the_gap": 0.2, "electronic_polarisability_Å3_per_formula_unit": 39.7, "static_permittivity_tensor": [[14.1, 0, 0], [0, 14.1, 0], [0, 0, 16.0]], "electronic_permittivity_tensor": [[6.97, 0, 0], [0, 6.97, 0], [0, 0, 6.61]], "born_charges_e": [{"site": "Sm", "mean": 4.05, "tensor": [[3.4, -0.23, -0.32], [-0.13, 4.98, -0.54], [-0.21, -0.12, 3.76]]}, {"site": "Cu", "mean": 0.25, "tensor": [[0.13, -0.02, 0], [0.02, 0.13, 0], [0, 0, 0.49]]}, {"site": "Si", "mean": 2.93, "tensor": [[2.71, 0.24, 0], [-0.24, 2.71, 0], [0, 0, 3.36]]}, {"site": "S1", "mean": -2.11, "tensor": [[-1.85, -0.05, 0], [0.05, -1.85, 0], [0, 0, -2.63]]}, {"site": "S2", "mean": -2.27, "tensor": [[-2.75, -0.18, -0.06], [-0.29, -1.53, 0.11], [0.04, 0.12, -2.53]]}, {"site": "S3", "mean": -2.14, "tensor": [[-2.59, 0.16, 0.01], [0.29, -2.18, 0.26], [-0.11, 0.18, -1.64]]}], "infrared_active_frequencies_cm-1": [52, 74, 79, 108, 130, 140, 141, 156, 175, 176, 194, 218, 230, 245, 259, 290, 303, 316, 327, 399, 499, 552], "permittivity_that_each_adds": [0.46, 0.39, 0.05, 0.15, 0.18, 2.26, 0.27, 0.09, 0.17, 1.64, 0.04, 0.02, 0.12, 0.02, 1.47, 0.09, 0.01, 0.03, 0.0, 0.0, 0.27, 0.13], "other_optical_frequencies_cm-1": [82, 89, 89, 94, 98, 111, 118, 130, 152, 171, 181, 212, 221, 228, 250, 267, 268, 292, 299, 306, 324, 398, 517, 557], "highest_polar_longitudinal_frequency_cm-1": 570}, "ground_state": {"method": "r²SCAN", "program": "our DFT code", "energy_above_hull_meV_per_atom": 0, "magnetic_order_without_4f_moments": "none"}, "notes_on_the_results": {"notes": ["Of the 7.85 that the ions add to the mean permittivity, 2.26 comes from the vibration at 140 cm⁻¹ (kinetic energy 52% S, 32% Sm and 16% Si), 1.64 from that at 176 cm⁻¹ (67% S and 24% Sm) and 1.47 from that at 259 cm⁻¹ (83% S). The lowest vibration that adds 0.1 or more is at 52 cm⁻¹ (80% Sm and 14% S), and adds 0.46. The polar vibrations' mean frequency, weighted by what each adds and taken over inverse squares, is 127 cm⁻¹.", "The lowest optical vibration's kinetic energy is 80% Sm and 14% S, and the highest one's 62% Si and 38% S."]}, "run_times": {"this_property": ["Our DFT code, r²SCAN DFPT Γ-point phonons, permittivity and Born charges with their ground state (24 atoms, 45 k-points, 288-point k-mesh for the field's response in a reduced basis): 40 min on 16 vCPUs (Intel Xeon)."]}}